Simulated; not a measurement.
{"formula": "Ho5Pt3", "space_group": "P6_3/mcm", "property": "Bader charges", "method": {"name": "r²SCAN, with Bader's analysis of the density", "program": "our DFT code", "known_error": "In our tests on ten compounds of lanthanides with 4f in the core, our DFT code's charge on the lanthanide was 0.03 to 0.08 e higher than VASP's, and no other element's differed by more."}, "notes": ["Sites are numbered by element in the order of the structure's list, and are given only where an element's atoms differ by 0.05 e or more.", "A Bader charge is not an oxidation state: in a salt it's usually smaller, and in an alloy it also counts how the atoms share the space.", "Our own script averages the atoms' charges, and gives any maximum of the density on a bond between two like atoms of a non-metal or metalloid to those atoms.", "Electrons between the atoms, as in an electride, count as an atom's unless the density has a maximum there.", "The values leave out spin–orbit coupling.", "The remaining notes are on the crystal's structure and ground state.", "A real form can lie above another if it is made at high pressure or temperature. DFT can also misrank two forms, as r²SCAN puts rutile above anatase, and hcp Co above bcc.", "Ho is calculated as trivalent, with its 4f electrons held in the core, so their moment and levels are left out. Its PAW file is pslibrary's, regenerated with an added f projector that was set by agreement with VASP.", "The ground state's values with spin–orbit coupling are our DFT code's without it, plus the changes that VASP finds in r²SCAN, since our DFT code can't add it with our PAW files that hold 4f electrons in the core."], "values": {"mean_charges_e": {"Ho": 1.35, "Pt": -2.21}, "charges_of_unlike_sites_e": {"Ho1": 1.4, "Ho2": 1.32}, "mean_basin_volumes_Å3": {"Ho": 18.1, "Pt": 30.9}, "electrons_outside_the_atoms_per_formula_unit": null}, "structure": {"cell": {"a": 8.364, "c": 6.093}, "sites": [["Ho", "4d", "1/3", "2/3", 0], ["Ho", "6g", 0.2465, 0, 0.25], ["Pt", "6g", 0.6052, 0, 0.25]], "relaxed_in": "r²SCAN", "starting_structure": "a calculated one from the Materials Project"}, "ground_state": {"method": "r²SCAN", "program": "our DFT code", "energy_above_hull_meV_per_atom": 34, "magnetic_order_without_4f_moments": "none"}, "notes_on_the_results": {"notes": ["The density has maxima away from the nuclei, whose electrons belong to no atom.", "Some maxima of the density away from the nuclei are so faint that a small change of the density could remove them, so we give no value for the electrons outside the atoms. Summed over a formula unit's atoms, the charges equal the number of those electrons, so the mean charges share that doubt.", "The remaining notes are on the crystal's structure and ground state.", "Another structure of this formula, one from Alexandria in space group P4/ncc, lies 34 meV per atom below the crystal.", "In r²SCAN the crystal came out without moments, but a metal with much Ho can have a lower state with weak 5d moments, as the element has. Its formation energy, and any height above the hull, would then be slightly too high."]}, "run_times": {"this_property": ["Our DFT code, r²SCAN single point with Bader charges (16 atoms, 288 k-points): 56 s on 4 vCPUs (AMD EPYC)."]}}